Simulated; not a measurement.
{"material": "amorphous Co₄₅Fe₂₉B₂₆", "nominal_atomic_percent": {"B": 26.0, "Co": 45.0, "Fe": 29.0}, "how_its_cells_were_made": "The learned potential PET-OMat-S 1.0 cooled 4 melts of about 100 atoms (starting temperature 2600 to 2700 K) at 70 to 75 K/ps, with its pressure corrected to DFT's, to 45% of their starting temperature, and then to 300 K in a few ps. VASP, in r²SCAN at one k-point, with collinear spin from a ferromagnetic start, then relaxed each glass's atoms and volume at 0 K. So fast a quench leaves more disorder than a real glass has, and the composition may really crystallise or unmix.", "cell": "Number 2 of 4. One cell's values scatter about the glass's.", "atoms_in_the_cell": {"B": 26, "Co": 46, "Fe": 29}, "structure": {"method": "A learned potential's quench, relaxed in r²SCAN by VASP.", "cubic_cell_side_angstrom": 9.928, "positions_angstrom": {"B": [[0.61, 9.59, 3.22], [3.23, 1.52, 2.81], [1.77, 8.35, 0.47], [4.29, 3.38, 0.56], [7.11, 9.2, 9.26], [8.55, 8.87, 0.35], [8.94, 2.84, 5.47], [5.75, 3.17, 5.36], [7.04, 2.47, 8.01], [2.23, 4.48, 3.81], [1.19, 7.47, 4.72], [2.58, 4.19, 0.57], [9.78, 9.64, 6.29], [5.24, 9.17, 1.98], [4.54, 0.9, 8.13], [9.19, 4.74, 3.19], [8.41, 5.39, 9.79], [5.81, 7.7, 1.03], [6.56, 6.22, 7.74], [7.15, 1.65, 2.92], [1.9, 3.79, 8.76], [7.19, 8.02, 4.2], [7.82, 2.1, 1.25], [2.44, 7.34, 7.07], [4.57, 6.3, 4.79], [3.38, 9.76, 5.55]], "Co": [[5.44, 8.29, 5.41], [3.47, 3.52, 2.51], [5.16, 6.78, 9.24], [7.54, 7.19, 9.55], [4.35, 1.12, 1.29], [7.74, 7.13, 6.01], [9.14, 6.2, 1.55], [9.88, 2.18, 0.91], [1.42, 9.19, 7.65], [2.18, 2.21, 0.92], [1.45, 9.52, 5.05], [2.93, 7.44, 9.03], [9.15, 5.36, 5.37], [1.99, 0.05, 1.75], [8.72, 1.48, 7.07], [0.91, 1.99, 8.55], [2.07, 8.06, 3.04], [3.44, 2.46, 8.95], [2.6, 3.57, 6.84], [7.58, 8.1, 2.06], [8.25, 1.0, 9.4], [3.24, 6.06, 3.25], [0.17, 8.24, 1.7], [5.44, 4.97, 3.32], [7.75, 6.19, 3.58], [6.69, 5.83, 1.39], [7.22, 1.79, 5.05], [0.67, 3.68, 4.6], [1.95, 5.69, 5.57], [0.72, 6.08, 3.44], [1.03, 4.1, 2.15], [7.54, 3.74, 6.63], [3.92, 9.67, 3.55], [2.87, 1.11, 7.03], [0.88, 1.78, 6.03], [5.19, 2.11, 3.63], [5.11, 2.89, 7.22], [4.01, 8.89, 7.32], [0.43, 4.61, 9.79], [6.42, 9.79, 3.59], [4.25, 6.29, 6.93], [5.13, 9.24, 9.59], [6.28, 8.16, 7.61], [9.27, 8.21, 4.16], [1.59, 5.71, 7.94], [5.4, 7.42, 3.12]], "Fe": [[0.28, 7.39, 6.54], [5.81, 2.05, 9.53], [0.19, 7.22, 9.28], [3.79, 4.82, 8.77], [3.16, 7.76, 5.15], [4.34, 5.47, 1.14], [8.76, 8.85, 7.97], [1.23, 1.77, 3.18], [8.33, 4.06, 1.38], [2.9, 0.09, 9.37], [6.04, 3.29, 1.69], [6.19, 5.41, 5.74], [1.83, 6.27, 1.1], [0.43, 9.88, 9.75], [9.29, 0.79, 4.54], [6.5, 0.54, 7.66], [6.4, 4.55, 9.04], [3.68, 8.03, 1.33], [3.04, 1.98, 4.84], [8.58, 3.33, 9.01], [7.34, 3.94, 4.09], [7.63, 9.45, 5.78], [6.69, 0.4, 1.18], [8.93, 2.64, 3.14], [3.97, 4.23, 5.03], [8.64, 5.69, 7.79], [0.2, 3.88, 7.09], [5.14, 0.82, 5.74], [8.94, 0.34, 2.08]]}}, "density": {"method": "The volume that VASP's r²SCAN gave after the learned potential's quench.", "known_error": "Against 31 measured amorphous metals it was 3% high on average, and its root-mean-square error in a change was 9%.", "g_per_cm3": 7.82}}